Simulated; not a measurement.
{"formula": "RbCuPaS3", "space_group": "Cmcm", "property": "electric field gradients and quadrupole couplings", "method": {"name": "r²SCAN+rVV10", "program": "dft", "known_error": "In our tests on 74 crystals, none a known magnet or with a U, 83 quadrupole couplings lay typically 10% from the measured ones, but small ones can be far off, and in four salts with nearly degenerate d orbitals Fe's Mössbauer splittings were mostly 1.6 to 3 times too large."}, "notes": ["The gradients are for atoms at rest. Vzz is the tensor's principal value of largest size. A coupling is the size of eQVzz/h, for the isotope's tabulated quadrupole moment Q (Stone, IAEA, INDC(NDS)-0833, 2021). A site's number counts its element's sites in the structure's order.", "Spin–orbit coupling is left out, which can move the gradients at and beside Pa. In our tests it moved some heavy elements' by next to nothing, and Bi's in Bi₂Se₃ by over half.", "The gradients are those of the magnetic state, whose order, uneven filling of the orbitals or slight distortion can give a site a gradient or an asymmetry that the structure's symmetry forbids. Where it makes a site's atoms differ, the largest is given. An NQR line leaves out the hyperfine field of that order, which would split it.", "The remaining notes are on the crystal's structure and ground state.", "Few compounds of Pa have been made, so a missing competing phase is likelier than usual.", "A partly filled 5f shell has several states in r²SCAN, and a calculation can end in one that is up to 0.1 eV per atom above the lowest, with another gap and another ranking of the magnetic orders.", "r²SCAN puts the filled 5f levels of protactinium too high and the empty ones too low, so the real gap may be much wider than r²SCAN's.", "With spin–orbit coupling a gap in r²SCAN+rVV10 is usually too narrow, so it needn't be nearer the real one than the gap without.", "r²SCAN+rVV10 can choose the wrong magnetic order, or give one to a crystal that really has none."], "caution": "Some of these results are doubtful; see the notes after them.", "values": {"sites": {"Rb": {"Vzz_1e21_V_per_m2": -1.92, "asymmetry": 0.92, "isotope": "87Rb", "quadrupole_coupling_size_MHz": 6.21, "highest_NQR_line_MHz": 3.52}, "Cu": {"Vzz_1e21_V_per_m2": -0.71, "asymmetry": 0.7, "Vzz_axis": "along c", "isotope": "63Cu", "quadrupole_coupling_size_MHz": 3.79, "highest_NQR_line_MHz": 2.04}, "Pa": {"Vzz_1e21_V_per_m2": null}, "S1": {"Vzz_1e21_V_per_m2": 5.15, "asymmetry": 0.62, "isotope": "33S", "quadrupole_coupling_size_MHz": 8.65, "highest_NQR_line_MHz": 4.59}, "S2": {"Vzz_1e21_V_per_m2": 5.32, "asymmetry": 0.08, "isotope": "33S", "quadrupole_coupling_size_MHz": 8.93, "highest_NQR_line_MHz": 4.47}}}, "structure": {"cell": {"a": 4.025, "b": 14.291, "c": 10.408}, "sites": [["Rb", "4c", 0, 0.2587, 0.25], ["Cu", "4c", 0, 0.5348, 0.25], ["Pa", "4a", 0, 0, 0], ["S", "4c", 0, 0.9427, 0.25], ["S", "8f", 0, 0.3778, 0.5634]], "relaxed_in": "r²SCAN+rVV10", "starting_structure": "a calculated one from the Open Quantum Materials Database"}, "ground_state": {"method": "r²SCAN+rVV10", "program": "dft", "energy_above_hull_meV_per_atom": 0, "magnetic_order": "antiferromagnetic"}, "notes_on_the_results": {"notes": ["In 10²¹ V/m², Vzz comes out as +12.7 (asymmetry 0.80) at Pa. That isn't given as a value, since the f shell may be partly filled, and this calculation can't be relied on for which of its orbitals are filled.", "By Löwdin's projections, Cu's d orbitals hold 9.75 electrons, and dxy + dx²−y² − (dxz + dyz)/2 − dz² is +0.05, with z along the axis of Vzz. These counts move charge from anions to cations, so they compare only between sites with like neighbours, and to about 0.03 electron. A positive imbalance makes Vzz more positive, but uneven p orbitals, which aren't counted, often outweigh it.", "Where the asymmetry is near 1, Vzz's sign and axis say little.", "The remaining notes are on the crystal's structure and ground state.", "The ground state's moments on protactinium are the spins alone, without the orbital moments that spin–orbit coupling brings. The real moments on protactinium, and their order, may be quite different, or they may vanish."]}, "run_times": {"this_property": ["r²SCAN+rVV10 single point with electric field gradients (24 atoms, 72 k-points, spin-polarised): 7.7 min on 16 vCPUs (Intel Xeon).", "r²SCAN+rVV10 single point (24 atoms, 72 k-points, spin-polarised): 4.8 min on 16 vCPUs (Intel Xeon).", "Together these used 3.3 vCPU-hours."]}}